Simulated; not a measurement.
{"formula": "Ti2V4Zn3N3", "space_group": "C2/c", "property": "relaxed structure and formation energy", "method": {"name": "r²SCAN", "program": "dft", "known_error": "On compounds other than oxides and halides in our tests, it missed measured formation enthalpies by 0.06 eV per atom and volumes by 1.6% on average. Its competing phases and elements may have used any of our builds. Put on one zero, their energies agreed within 0.13 meV per atom in nine of ten, but about one magnetic run in fifty ended in another state."}, "notes": ["A learned potential took the relaxation's first steps, and DFT finished it. No distortion of lower symmetry was looked for, except any that an order of spins or orbitals brings, so the crystal may be unstable against one.", "The hull is built from a list of measured and predicted phases of these elements, in the same method. Most of those were relaxed by a learned potential and then loosely by DFT, which in a few left the potential's cell as it was.", "In our tests the cohesive energies of 22 transition metals missed by 0.4 eV per atom on average, and a compound carries its elements' errors in proportion.", "The states at the Fermi level are averaged over about 0.1 eV.", "A label such as V1 counts that element's sites, in the structure's order.", "Our list of phases has no other structure of this formula, so none was compared."], "values": {"formation_energy_eV_per_atom": -0.924, "energy_above_hull_meV_per_atom": 75, "cohesive_energy_eV_per_atom": 4.83, "band_gap_eV": 0.0, "states_at_fermi_level_per_eV_per_atom": 0.52, "unenhanced_sommerfeld_coefficient_mJ_per_K2_per_mol_of_atoms": 1.23, "density_g_per_cm3": 6.29, "volume_Å3_per_atom": 11.83, "magnetic_order": "none", "dimensions_of_bonding": 3, "is_polar": false, "nearest_neighbours_Å": {"V–N": 1.94, "Ti–N": 2.1, "Zn–Zn": 2.57}, "neighbours": {"Ti": "3 N (2 at 2.10 and 1 at 2.15 Å), 8 V at 2.86 to 2.95 Å, 3 Zn (1 at 2.93 and 2 at 2.94 Å) and 1 Ti at 3.11 Å", "V1 and V2": "3 N at 1.94 to 2.00 Å, 5 V at 2.62 to 2.93 Å, 3 Zn at 2.67 to 2.68 Å and 4 Ti at 2.86 to 2.95 Å", "Zn1 and Zn2": "4 Zn at 2.57 Å, 4 V at 2.67 to 2.68 Å and 2 Ti at 2.93 to 2.94 Å", "N1 and N2": "4 V at 1.94 to 2.00 Å and 2 Ti at 2.10 to 2.15 Å [NV₄Ti₂ octahedron, angles 82 to 96°]"}, "lowest_mixture_of_other_formulas": [{"formula": "V3Zn2N", "space_group": "P4_132", "share_of_atoms": 0.643, "formation_energy_eV_per_atom": -0.646, "structure_is_from": "the Materials Project"}, {"formula": "Ti6N5", "space_group": "C2/m", "share_of_atoms": 0.262, "formation_energy_eV_per_atom": -1.854, "structure_is_from": "Alexandria"}, {"formula": "TiN", "space_group": "Fm-3m", "share_of_atoms": 0.048, "formation_energy_eV_per_atom": -1.943, "structure_is_from": "the Materials Project"}, {"formula": "VZn3", "space_group": "Pm-3m", "share_of_atoms": 0.048, "formation_energy_eV_per_atom": -0.106, "structure_is_from": "the Materials Project"}], "energy_above_that_mixture_meV_per_atom": 75}, "structure": {"cell": {"a": 8.731, "b": 5.048, "c": 13.203, "beta": 102.68}, "sites": [["Ti", "8f", 0.0477, 0.0817, 0.8978], ["V", "8f", 0.1085, 0.4136, 0.0776], ["V", "8f", 0.2263, 0.4179, 0.4225], ["Zn", "4e", 0, 0.4746, 0.25], ["Zn", "8f", 0.2215, 0.1381, 0.2504], ["N", "4c", 0.25, 0.25, 0], ["N", "8f", 0.0809, 0.2426, 0.5]], "relaxed_in": "r²SCAN", "before_relaxation": {"source": "a calculated one from the Open Quantum Materials Database", "space_group": "C2/c", "cell": {"a": 8.789, "b": 5.082, "c": 13.256, "beta": 102.73}, "sites": [["Ti", "8f", 0.0497, 0.0823, 0.9012], ["V", "8f", 0.1087, 0.4143, 0.078], ["V", "8f", 0.2257, 0.4177, 0.4221], ["Zn", "4e", 0, 0.496, 0.25], ["Zn", "8f", 0.2117, 0.1294, 0.2504], ["N", "4c", 0.25, 0.25, 0], ["N", "8f", 0.0814, 0.2441, 0.5]]}}, "notes_on_the_results": {"notes": ["Through its 3 N, Ti shares edges with 1 Ti and 2 V, and corners with 1 Ti (Ti–N–Ti 180°) and 8 V. Through its 3 N, each V shares edges with 1 Ti and 2 V, and corners with 4 Ti and 5 V (V–N–V 95 to 180°). That count leaves out Zn.", "The formation energy is relative to ω-Ti (lower in r²SCAN than its usual form), bcc V, hcp Zn and N₂ molecules.", "No lower state came from starting with parallel or opposed spins."]}, "run_times": {"relaxation_and_ground_state": ["The learned potential PET-OMat, first guess at the structure, which DFT may not use (24 atoms): 15 s on 4 vCPUs (Intel Xeon).", "r²SCAN single point (24 atoms, 36 k-points, spin-polarised): 59 s on 4 vCPUs (Intel Xeon).", "r²SCAN single point, 11 runs: from 15 s (24 atoms, 120 k-points, light settings) to 95 s (48 atoms, 60 k-points, spin-polarised, light settings) on 16 vCPUs (Intel Xeon), summing to 8.3 min.", "r²SCAN relaxation (24 atoms, 144 k-points, 6 steps): 37 s on 16 vCPUs (Intel Xeon).", "r²SCAN single point with band energies (24 atoms, 192 k-points, bands at 219 k-points): 56 s on 16 vCPUs (Intel Xeon).", "Together these used 2.7 vCPU-hours."]}}